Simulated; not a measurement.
{"formula": "Ca2Ni2Al3", "space_group": "C2/m", "property": "relaxed structure and formation energy", "method": {"name": "r²SCAN", "program": "dft", "known_error": "On alloys and other crystals with few anions or none in our tests, it missed measured formation enthalpies by 0.05 eV per atom and volumes by 1.5% on average. Its competing phases and elements may have used any of our builds. Put on one zero, their energies agreed within 0.13 meV per atom in nine of ten, but about one magnetic run in fifty ended in another state."}, "notes": ["A learned potential took the relaxation's first steps, and DFT finished it. No distortion of lower symmetry was looked for, except any that an order of spins or orbitals brings, so the crystal may be unstable against one.", "The hull is built from a list of measured and predicted phases of these elements, in the same method. Most of those were relaxed by a learned potential and then loosely by DFT, which in a few left the potential's cell as it was.", "In our tests the cohesive energies of 22 transition metals missed by 0.4 eV per atom on average, and a compound carries its elements' errors in proportion.", "The states at the Fermi level are averaged over about 0.1 eV.", "A label such as Al1 counts that element's sites, in the structure's order.", "The formation energy is relative to fcc Ca, ferromagnetic fcc Ni and fcc Al.", "Our list of phases has no other structure of this formula, so none was compared."], "structure": {"cell": {"a": 10.523, "b": 4.029, "c": 7.128, "beta": 119.88}, "sites": [["Ca", "4i", 0.3612, 0, 0.2305], ["Ni", "4i", 0.3801, 0, 0.7978], ["Al", "2a", 0, 0, 0], ["Al", "4i", 0.1546, 0, 0.4369]], "relaxed_in": "r²SCAN", "before_relaxation": {"source": "a calculated one from the Alexandria database", "space_group": "C2/m", "cell": {"a": 10.543, "b": 4.04, "c": 7.167, "beta": 119.36}, "sites": [["Ca", "4i", 0.361, 0, 0.2296], ["Ni", "4i", 0.3779, 0, 0.7965], ["Al", "2a", 0, 0, 0], ["Al", "4i", 0.1529, 0, 0.4369]]}}, "values": {"formation_energy_eV_per_atom": -0.461, "energy_above_hull_meV_per_atom": 21, "cohesive_energy_eV_per_atom": 3.92, "band_gap_eV": 0.0, "states_at_fermi_level_per_eV_per_atom": 0.39, "unenhanced_sommerfeld_coefficient_mJ_per_K2_per_mol_of_atoms": 0.91, "density_g_per_cm3": 3.53, "volume_Å3_per_atom": 18.71, "magnetic_order": "none", "dimensions_of_bonding": 3, "is_polar": false, "nearest_neighbours_Å": {"Ni–Al": 2.43, "Ca–Ni": 2.83}, "neighbours": {"Ca": "4 Ni (1 at 2.83, 2 at 3.17 and 1 at 3.19 Å), 8 Al at 3.18 to 3.36 Å and 3 Ca (1 at 3.48 and 2 at 3.56 Å)", "Ni": "5 Al (2 at 2.43, 1 at 2.48 and 2 at 2.53 Å), 1 Ni at 2.73 Å and 4 Ca (1 at 2.83, 2 at 3.17 and 1 at 3.19 Å)", "Al1": "4 Ni at 2.43 Å, 2 Al at 2.70 Å and 6 Ca (2 at 3.31 and 4 at 3.36 Å) [icosahedron]", "Al2": "3 Ni (1 at 2.48 and 2 at 2.53 Å), 3 Al (2 at 2.66 and 1 at 2.70 Å) and 5 Ca (3 at 3.18 and 2 at 3.35 Å)"}, "lowest_mixture_of_other_formulas": [{"formula": "NiAl", "space_group": "Pm-3m", "share_of_atoms": 0.457, "formation_energy_eV_per_atom": -0.676, "structure_is_from": "the Materials Project"}, {"formula": "Ca8Al3", "space_group": "P-1", "share_of_atoms": 0.314, "formation_energy_eV_per_atom": -0.185, "structure_is_from": "the Materials Project"}, {"formula": "CaNiAl2", "space_group": "Cmcm", "share_of_atoms": 0.229, "formation_energy_eV_per_atom": -0.5, "structure_is_by_analogy": true}], "energy_above_that_mixture_meV_per_atom": 21}, "notes_on_the_results": {"notes": ["The relaxed crystal is itself among the listed phases, one from Alexandria.", "No lower state came from starting with parallel or opposed spins."]}, "run_times": {"relaxation_and_ground_state": ["The learned potential PET-OMat, first guess at the structure, which DFT may not use (7 atoms): 9 s on 4 vCPUs (AMD EPYC).", "r²SCAN single point, 10 runs (7 atoms): from 8 s (72 k-points, spin-polarised) to 26 s (240 k-points, spin-polarised, light settings) on 4 vCPUs (AMD EPYC), summing to 2.5 min.", "r²SCAN single point, 4 runs (14 atoms, spin-polarised, light settings): from 8 s (120 k-points) to 9 s (144 k-points) on 16 vCPUs (AMD EPYC), summing to 33 s.", "r²SCAN relaxation (7 atoms, 288 k-points, 6 steps): 10 s on 16 vCPUs (AMD EPYC).", "r²SCAN single point with band energies (7 atoms, 360 k-points, bands at 418 k-points): 13 s on 16 vCPUs (AMD EPYC).", "Together these used 26 vCPU-minutes."]}}